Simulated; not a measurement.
{"formula": "Ba4B11O20F", "space_group": "Cmc2_1", "property": "the gap, split-off energies, and Rashba and valley splittings of an insulator", "method": {"name": "a study of the band edges with spin–orbit coupling, starting from the crystal as relaxed in r²SCAN", "program": "dft", "settings": {"functional": "r2SCAN"}, "run_in": "r²SCAN with spin–orbit coupling", "as_run": ["The DFT code calculated the crystal again in r²SCAN with spin–orbit coupling, self-consistently and with no atom moved."], "in_general": "The DFT code finds the band edges self-consistently with spin–orbit coupling, on the ground state's structure. A Rashba or other linear coefficient is half the slope at which the spins' branches part, from where time reversal joins them. In r²SCAN, split-off energies lie typically 5% under the measurements in Carrier and Wei (arXiv:cond-mat/0403409). One giant Rashba splitting matches Sakano's photoemission (arXiv:1205.3005). The gaps are too narrow. The DFT code gives the levels and spins. Our own scripts take their differences and slopes, and take the crystal field out of a split-off energy by Hopfield's model."}, "notes": ["The DFT code calculated the crystal again in r²SCAN with spin–orbit coupling, self-consistently and with no atom moved."], "structure": {"cell": {"a": 18.841, "b": 10.727, "c": 8.648}, "sites": [["Ba", "4a", 0, 0.0845, 0], ["Ba", "4a", 0, 0.3283, 0.3689], ["Ba", "8b", 0.1728, 0.2519, 0.7037], ["B", "4a", 0, 0.3279, 0.7795], ["B", "8b", 0.0652, 0.4167, 0.0112], ["B", "8b", 0.148, 0.2536, 0.1033], ["B", "8b", 0.1627, 0.0993, 0.3143], ["B", "8b", 0.1798, 0.032, 0.0493], ["B", "8b", 0.19, 0.4671, 0.0295], ["O", "4a", 0, 0.2421, 0.6663], ["O", "4a", 0, 0.4761, 0.0544], ["O", "8b", 0.063, 0.369, 0.8481], ["O", "8b", 0.08, 0.3129, 0.1144], ["O", "8b", 0.1224, 0.4878, 0.5188], ["O", "8b", 0.1425, 0.1435, 0.0029], ["O", "8b", 0.1535, 0.0794, 0.4688], ["O", "8b", 0.1652, 0.0014, 0.214], ["O", "8b", 0.1713, 0.2185, 0.262], ["O", "8b", 0.203, 0.3409, 0.0395], ["O", "8b", 0.2434, 0.4471, 0.5291], ["F", "4a", 0, 0.0888, 0.2957]], "relaxed_in": "r²SCAN", "starting_structure": "a measured one from the Crystallography Open Database"}, "values": {"band_gap_with_spin–orbit_coupling_in_r²SCAN_in_eV": 5.6, "split-off_energy_of_the_valence_edge_in_r²SCAN_in_eV": null, "spin_splitting_at_the_valence_edge_in_r²SCAN_in_meV": 0, "linear_coefficient_of_the_valence_edge's_spin_splitting_in_r²SCAN_in_eV_Å": null, "share_of_Rashba's_pattern_in_the_valence_edge's_spins_in_r²SCAN_in_%": null, "share_of_the_valence_edge's_spins_on_one_axis_in_r²SCAN_in_%": null, "overall_share_of_the_valence_edge's_spins_on_one_axis_in_r²SCAN_in_%": null, "split-off_energy_of_the_conduction_edge_in_r²SCAN_in_eV": null, "spin_splitting_at_the_conduction_edge_in_r²SCAN_in_meV": 0, "linear_coefficient_of_the_conduction_edge's_spin_splitting_in_r²SCAN_in_eV_Å": 0.01, "share_of_Rashba's_pattern_in_the_conduction_edge's_spins_in_r²SCAN_in_%": 0, "share_of_the_conduction_edge's_spins_on_one_axis_in_r²SCAN_in_%": null, "overall_share_of_the_conduction_edge's_spins_on_one_axis_in_r²SCAN_in_%": null, "valley_splitting_of_the_valence_edge_in_r²SCAN_in_meV": 0}, "notes_on_the_results": {"notes": ["Band gap with the coupling: 5.60 eV, indirect, from a point near k = (0.14, 0.03, 0.25) to Γ, against 5.59 eV without it. At the conduction edge's k-point the direct gap is only 7.9 meV wider. Here k is in the reciprocal axes of the conventional cell.", "Without the coupling, neither edge is a threefold level that lies clear of the other bands, so no split-off energy is given.", "Spins at the valence edge: the band's two branches lie within 1 meV of each other. The edge lies 0.188 Å⁻¹ from Γ, where time reversal makes them meet, and 7.9 meV higher than the band there. That is more than the splitting, so the edge has been moved by something else, and no linear coefficient describes it.", "Spins at the conduction edge: the band's two branches lie within 1 meV of each other. Near Γ they have no splitting that is linear in k, or one with a coefficient under 0.05 eV Å. The fit gives about 0.012, which is too small for this tool to resolve."]}, "run_times": {"this_calculation": ["r²SCAN+SOC single point with band energies (72 atoms, 16 k-points, with a search for the band edges over many further k-points): 9.4 min on 16 vCPUs (AMD EPYC)."]}}